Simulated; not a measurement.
{"formula": "AgNiPuO6", "space_group": "P-31c", "property": "electric field gradients and quadrupole couplings", "method": {"name": "r²SCAN+U (U = 2.4 eV on Ni and 1 eV on Pu)", "program": "our DFT code", "known_error": "In our tests on 74 crystals, none a known magnet or with a U, 83 quadrupole couplings lay typically 10% from the measured ones, but small ones can be far off, and in four salts with nearly degenerate d orbitals Fe's Mössbauer splittings were mostly 1.6 to 3 times too large."}, "notes": ["The gradients are for atoms at rest. Vzz is the tensor's principal value of largest size. A coupling is the size of eQVzz/h, for the isotope's tabulated quadrupole moment Q (Stone, IAEA, INDC(NDS)-0833, 2021).", "Spin–orbit coupling is left out, which can move the gradients at and beside Pu. In our tests it moved some heavy elements' by next to nothing, and Bi's in Bi₂Se₃ by over half.", "The gradient at Ni is less sure than the known error says. In our repeats of gradients over 0.3 × 10²¹ V/m² that passed our other checks, our DFT code's and VASP's sizes differed by over a quarter at 17 of 48 sites of Ni and 12 of 44 of Ir, against 4% of all others.", "The gradients are those of the magnetic state, whose order, uneven filling of the orbitals or slight distortion can give a site a gradient or an asymmetry that the structure's symmetry forbids. Where it makes a site's atoms differ, the largest is given. An NQR line leaves out the hyperfine field of that order, which would split it.", "The remaining notes are on the crystal's structure and ground state.", "r²SCAN+U can choose the wrong magnetic order, or give one to a crystal that really has none."], "caution": "Some of these results are doubtful; see the notes after them.", "structure": {"cell": {"a": 5.175, "c": 9.349}, "sites": [["Ag", "2b", 0, 0, 0], ["Ni", "2c", "1/3", "2/3", 0.25], ["Pu", "2d", "2/3", "1/3", 0.25], ["O", "12i", 0.0012, 0.3481, 0.6349]], "relaxed_in": "r²SCAN+U (U = 2.4 eV on Ni and 1 eV on Pu)", "starting_structure": "a calculated one from the Alexandria database"}, "values": {"sites": {"Ag": {"Vzz_1e21_V_per_m2": -0.32, "asymmetry": 0.0}, "Ni": {"Vzz_1e21_V_per_m2": -1.75, "asymmetry": 0.0, "isotope": "61Ni", "quadrupole_coupling_size_MHz": 6.85, "highest_NQR_line_MHz": 3.42}, "Pu": {"Vzz_1e21_V_per_m2": null}, "O": {"Vzz_1e21_V_per_m2": -7.71, "asymmetry": 0.66, "Vzz_axis": "at 88° to its shortest bond (to Pu)", "isotope": "17O", "quadrupole_coupling_size_MHz": 4.77, "highest_NQR_line_MHz": 1.34}}}, "ground_state": {"method": "r²SCAN+U", "program": "our DFT code", "energy_above_hull_meV_per_atom": 220, "magnetic_order": "ferrimagnetic"}, "notes_on_the_results": {"notes": ["In 10²¹ V/m², Vzz comes out as −11.1 (asymmetry 0.00) at Pu. That isn't given as a value, since the f shell may be partly filled, and this calculation can't be relied on for which of its orbitals are filled.", "By Löwdin's projections, O's p orbital along the axis of Vzz holds 1.67 electrons, and the two across it 1.53 each on average. These counts move charge from anions to cations, so they compare only between sites with like neighbours, and to about 0.03 electron. In our tests an imbalance of under 0.2 electron followed the gradient poorly.", "At Ag and Ni, a coarser mesh of k-points may change the gradient by up to a quarter, or by 0.04 × 10²¹ V/m² where it is small.", "The remaining notes are on the crystal's structure and ground state.", "The ground state's moments on plutonium are the spins alone, without the orbital moments that spin–orbit coupling brings. The real moments on plutonium, and their order, may be quite different, or they may vanish.", "The electrons with a U may settle in several states, and this is the lowest that a search found in this cell.", "The crystal comes out as a metal with its U, which suits insulators: a U favours moments, and an order of charges or orbitals that would open a gap can be missed.", "Spin–orbit coupling takes the ground state's density of states at the Fermi level from 0.13 to 0.17 per eV per atom."]}, "run_times": {"this_property": ["Our DFT code, r²SCAN+U single point with electric field gradients, 2 runs (18 atoms, spin-polarised): 81 s (600 k-points) and 1.8 min (1,008 k-points) on 16 vCPUs (Intel Xeon).", "Our DFT code, r²SCAN+U single point (18 atoms, 600 k-points, spin-polarised): 60 s on 16 vCPUs (Intel Xeon).", "Together these used 67 vCPU-minutes."]}}